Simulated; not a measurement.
{"formula": "Li2VO(P2O7)", "space_group": "P2_1/c", "property": "Bader charges", "method": {"name": "r²SCAN+U (U = 1 eV on V), with Bader's analysis of the density", "program": "our DFT code", "known_error": "In our tests on over 100 crystals, our DFT code's and VASP's mean charges of an element differed by 0.01 e in the median, and by about 0.3 e at most, in perchlorates, where our DFT code's match a calculation with all the electrons."}, "notes": ["Sites are numbered by element in the order of the structure's list, and are given only where an element's atoms differ by 0.05 e or more.", "A Bader charge is not an oxidation state: in a salt it's usually smaller, and in an alloy it also counts how the atoms share the space.", "Our own script averages the atoms' charges, and gives any maximum of the density on a bond between two like atoms of a non-metal or metalloid to those atoms.", "The remaining notes are on the crystal's structure and ground state.", "r²SCAN+U can choose the wrong magnetic order, or give one to a crystal that really has none.", "A U can give moments to a compound with one d electron that really has none, as it does the metal SrVO₃, and VO₂, whose ions really pair."], "structure": {"cell": {"a": 7.442, "b": 12.5, "c": 6.177, "beta": 97.9}, "sites": [["Li", "4e", 0.0571, 0.1142, 0.4581], ["Li", "4e", 0.4038, 0.2429, 0.2997], ["V", "4e", 0.2745, 0.581, 0.7527], ["P", "4e", 0.1371, 0.1426, 0.9661], ["P", "4e", 0.3299, 0.5247, 0.2624], ["O", "4e", 0.0278, 0.6428, 0.7108], ["O", "4e", 0.1209, 0.0734, 0.1625], ["O", "4e", 0.1993, 0.5366, 0.0479], ["O", "4e", 0.2135, 0.2466, 0.5171], ["O", "4e", 0.278, 0.5992, 0.436], ["O", "4e", 0.3001, 0.0944, 0.8433], ["O", "4e", 0.4006, 0.6814, 0.8382], ["O", "4e", 0.4733, 0.0322, 0.2715]], "relaxed_in": "r²SCAN+U (U = 1 eV on V)", "starting_structure": "a calculated one from the Materials Project"}, "values": {"mean_charges_e": {"Li": 0.92, "V": 2.21, "P": 3.88, "O": -1.48}, "charges_of_unlike_sites_e": {"O1": -1.51, "O2": -1.57, "O3": -1.55, "O4": -1.61, "O5": -1.49, "O6": -1.63, "O7": -0.92, "O8": -1.52}, "mean_basin_volumes_Å3": {"Li": 3.5, "V": 7.3, "P": 2.8, "O": 15.2}}, "ground_state": {"method": "r²SCAN+U", "program": "our DFT code", "energy_above_hull_meV_per_atom": 33, "magnetic_order": "antiferromagnetic"}, "run_times": {"this_property": ["Our DFT code, r²SCAN+U single point with Bader charges (52 atoms, 72 k-points, spin-polarised): 2.7 min on 16 vCPUs (AMD EPYC)."]}}